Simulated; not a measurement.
{"formula": "Cu2(HF)2(HF2)F2", "space_group": "C2/c", "property": "effective masses", "method": {"name": "r²SCAN without spin–orbit coupling or phonons, as the bare bands' conductivity masses, averaged over each edge's carriers at 300 K", "program": "The DFT code and BoltzTraP2 26.3.1"}, "notes": ["A carrier's mass is the harmonic mean over directions.", "The distance to the next band is the least at one k-point, among the states within 0.1 eV of the edge.", "A density-of-states mass is that of one band with both spins which would hold as many carriers.", "The moments are held in their order, which a real crystal may have lost at 300 K. Another order, even of nearly the same energy, can halve or double a heavy mass.", "Values are capped at 50 mₑ. A heavier mass is only rough, and the interpolation's noise can make it far too light.", "Coordinates of k are in the reciprocal axes of the conventional cell.", "The remaining notes are on the crystal's structure and ground state.", "r²SCAN can choose the wrong magnetic order, or give one to a crystal that really has none."], "caution": "Some of these results are doubtful; see the notes after them.", "values": {"electron_mass_mₑ": 42, "electron_masses_by_direction_mₑ": {"along b": 28, "at 6° from c": 38, "at 6° from the normal to the bc plane": "over 50"}, "electron_density_of_states_mass_mₑ": 17, "effective_density_of_conduction_states_at_300_K_per_cm3": 1.8e+21, "conduction_bottom_at": "near k = (0.01, 0.41, 0.01)", "distance_to_the_next_conduction_band_of_its_spin_eV": 0.0, "distance_to_the_conduction_bottom_of_the_other_spin_eV": 1.89, "hole_mass_mₑ": 28, "hole_masses_by_direction_mₑ": {"at 19° from the normal to the ab plane": 13, "at 19° from a": "over 50", "along b": "over 50"}, "hole_density_of_states_mass_mₑ": 12, "effective_density_of_valence_states_at_300_K_per_cm3": 1.1e+21, "valence_top_at": "zone-boundary point k = (1, 0, 0)", "distance_to_the_next_valence_band_of_its_spin_eV": 0.0, "distance_to_the_valence_top_of_the_other_spin_eV": 1.23}, "structure": {"cell": {"a": 9.966, "b": 5.736, "c": 10.113, "beta": 117.41}, "sites": [["Cu", "8f", 0.0762, 0.2452, 0.0027], ["H", "4e", 0, 0.4832, 0.25], ["H", "8f", 0.1701, 0.0791, 0.7606], ["F", "8f", 0.0024, 0.4845, 0.3633], ["F", "8f", 0.1105, 0.0467, 0.623], ["F", "8f", 0.2143, 0.1112, 0.875]], "relaxed_in": "r²SCAN", "starting_structure": "a calculated one from the Alexandria database"}, "ground_state": {"method": "r²SCAN", "program": "dft", "energy_above_hull_meV_per_atom": 62, "magnetic_order": "ferromagnetic", "kind_of_order_is_decided_in_this_method": false}, "notes_on_the_results": {"notes": ["Electrons, whose edge lies at a point near k = (0.01, 0.41, 0.01): 27.5 mₑ along b, 37.6 at 6° from c and 130 at 6° from the normal to the bc plane, with a harmonic mean of 42.4. Their density-of-states mass, that of one band with both spins which would hold as many carriers as all their valleys do, is 17.3 mₑ. At the edge's own wavevector, the next band of its spin lies 0.05 eV higher. Among the states within 0.1 eV of the edge, that vertical distance falls to zero. The other spin's edge lies about 1.89 eV higher.", "Holes, whose edge lies at the zone-boundary point k = (1, 0, 0): 12.9 mₑ at 19° from the normal to the ab plane, 51 at 19° from a and 93 along b, with a harmonic mean of 27.8. Their density-of-states mass, that of one band with both spins which would hold as many carriers as all their valleys do, is 12.1 mₑ. At the edge's own wavevector, the next band of its spin lies 0.15 eV lower. Among the states within 0.1 eV of the edge, that vertical distance falls to zero. The other spin's edge lies about 1.23 eV lower.", "The gap of these bands, 0.16 eV, is well under HSE06's, 0.61, but HSE06 can overstate the gaps of such compounds, so either may be the nearer.", "The remaining notes are on the crystal's structure and ground state.", "The magnetic order is undecided, since the lowest states are too close to rank with confidence.", "Without a U, the gap in r²SCAN of a compound with moments on an open d shell can be several times too narrow."], "on_the_method": {"known_error": "We have no test on magnets or on bands as narrow as its electrons' and holes', whose masses depend strongly on the functional, and whose real carriers often hop as small polarons."}}, "run_times": {"this_property": ["r²SCAN single point with band energies, 6 runs (22 atoms, 192 k-points, spin-polarised): from 10 s (bands at 1 k-point) to 1.9 min (bands at 172 k-points) on 16 vCPUs, summing to 5.8 min.", "BoltzTraP2, band interpolation and Boltzmann transport (22 atoms, 4 bands, 223 irreducible k-points): 4 s on 4 vCPUs (Intel Xeon).", "Together these used 93 vCPU-minutes."]}}